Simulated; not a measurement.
{"material": "amorphous Si₆₀P₃₀Al₁₀ oxide", "nominal_atomic_percent": {"Al": 3.23, "O": 67.74, "P": 9.68, "Si": 19.35}, "how_its_cells_were_made": "The learned potential PET-MAD-S 1.6 cooled 6 melts of about 99 atoms (starting temperature 4100 to 4500 K) at 89 to 99 K/ps, with its pressure corrected to DFT's, to 45% of their starting temperature, and then to 300 K in a few ps. VASP, in r²SCAN+rVV10 without spin, then relaxed each glass's atoms and volume at 0 K. Springs kept the hot anions from pairing. So fast a quench leaves more disorder than a real glass has, and the composition may really crystallise or unmix.", "cell": "Number 5 of 6. One cell's values scatter about the glass's.", "atoms_in_the_cell": {"Al": 4, "O": 69, "P": 10, "Si": 19}, "structure": {"method": "A learned potential's quench, last relaxed in r²SCAN+rVV10 by our DFT code.", "cubic_cell_side_angstrom": 11.38, "positions_angstrom": {"Al": [[1.5, 9.45, 3.56], [7.56, 10.75, 2.24], [2.38, 2.22, 6.7], [9.02, 3.96, 1.01]], "O": [[10.17, 9.38, 6.83], [7.36, 9.55, 5.57], [8.78, 2.57, 8.7], [4.82, 7.93, 6.79], [6.22, 9.52, 10.0], [5.58, 5.49, 7.03], [10.54, 4.07, 7.77], [9.92, 10.33, 9.14], [8.11, 8.85, 8.24], [6.96, 7.8, 3.61], [4.36, 9.39, 0.3], [8.2, 0.65, 4.89], [6.27, 1.51, 8.53], [7.1, 4.64, 4.95], [5.3, 2.43, 0.95], [4.56, 4.75, 4.69], [5.59, 4.78, 0.1], [9.64, 5.12, 4.8], [2.74, 7.44, 0.96], [8.81, 3.14, 6.33], [0.09, 9.36, 2.49], [2.96, 9.46, 2.6], [10.09, 4.87, 2.07], [7.41, 3.58, 1.51], [1.28, 1.83, 5.36], [1.7, 6.85, 10.05], [5.26, 0.17, 11.01], [5.77, 2.97, 6.4], [10.15, 2.68, 0.56], [3.85, 6.32, 8.58], [0.14, 3.58, 10.07], [2.87, 3.8, 6.15], [1.79, 7.56, 7.5], [5.96, 0.13, 2.18], [9.19, 7.69, 4.91], [8.57, 9.81, 3.32], [8.38, 11.14, 7.37], [1.28, 2.22, 0.34], [11.03, 6.78, 3.28], [2.73, 6.15, 5.56], [6.02, 0.34, 6.27], [6.15, 7.11, 8.81], [1.62, 8.43, 4.9], [7.09, 6.71, 1.37], [10.65, 1.04, 4.07], [10.02, 10.5, 0.36], [7.02, 2.9, 10.59], [2.21, 4.45, 3.74], [10.93, 1.11, 10.23], [9.59, 7.22, 1.26], [8.18, 4.98, 7.98], [8.75, 5.21, 11.2], [8.83, 2.9, 3.76], [4.99, 7.75, 2.18], [6.96, 9.19, 1.46], [3.82, 1.41, 7.21], [8.63, 0.77, 2.26], [1.52, 5.04, 8.32], [1.35, 11.02, 4.28], [8.26, 0.63, 10.28], [0.48, 6.26, 0.95], [1.28, 2.42, 8.02], [1.1, 11.14, 0.91], [8.05, 7.73, 10.52], [0.1, 6.55, 5.85], [1.32, 1.66, 2.84], [3.42, 0.86, 1.43], [3.85, 10.2, 9.33], [0.56, 8.75, 11.37]], "P": [[4.83, 10.17, 10.4], [11.3, 2.39, 11.01], [6.52, 7.92, 2.14], [9.01, 3.8, 7.74], [5.06, 6.81, 7.69], [6.27, 3.55, 0.45], [10.65, 6.26, 1.9], [2.99, 4.73, 4.94], [0.81, 1.03, 4.18], [9.22, 9.87, 7.81]], "Si": [[3.71, 8.57, 1.54], [10.31, 6.56, 4.78], [0.05, 9.91, 1.01], [1.39, 7.38, 0.12], [7.51, 1.86, 9.48], [5.02, 0.85, 1.13], [9.73, 11.34, 10.39], [8.56, 3.97, 4.93], [0.59, 3.76, 8.47], [8.11, 8.74, 4.39], [1.85, 1.07, 1.41], [7.47, 11.12, 5.98], [5.73, 4.46, 5.79], [9.07, 1.3, 3.69], [1.57, 7.25, 5.92], [5.39, 1.56, 7.13], [2.22, 6.47, 8.58], [7.08, 8.3, 9.36], [8.33, 6.66, 0.28]]}}, "density": {"method": "The volume that VASP's r²SCAN+rVV10 gave after the learned potential's quench.", "known_error": "It was 4% from the measured density (root mean square) in 45 oxide glasses and dense films.", "g_per_cm3": 2.32}, "thermal_conductivity": {"method": "Calculated by the harmonic theory of Allen and Feldman, in r²SCAN+rVV10 without spin, by our plane-wave PAW DFT code. That relaxed the cell's atoms again at its volume, to 0.003 eV/Å, and found its force constants by perturbation theory, at 500 eV and Γ. They were interpolated to 4×4×4 wavevectors, with the long-ranged forces of the Born charges. A mode's diffusivity sums its couplings to the others by the heat flux, and we gave that sum's delta function a Gaussian's standard deviation of 1.5 meV, which is four spacings of the lower half of the modes. The modes have Bose–Einstein statistics, and the structure is frozen at every temperature. Anharmonicity, the long free paths of sound waves, any electrons' heat and a film's interfaces are left out.", "known_error": "It usually reads low, and it failed its check on films. For about 55 bulk oxide glasses at room temperature, it gave a median 0.8 of the measured value, and 0.65 to 1.1 for eight in ten. About a quarter of those were measured as diffusivities, which we multiplied by our own heat capacities. For 19 oxide and nitride films the median was 0.8 too, but that range was 0.5 to 1.6, and it predicted the changes between one laboratory's films no better than assuming none. In–Zn and In–Ga–Zn oxides read 0.45 to 0.75, and no oxide of Hf or Zr could be checked. Other temperatures are nearly unchecked, and the cold values can be much lower still, as Si₃N₄'s was at 100 K.", "cautions": ["Some of these results are doubtful; see the notes after them."], "at_300_k_w_per_m_k": 0.905, "along_x_y_and_z_at_300_k_w_per_m_k": [1.08, 0.792, 0.838], "by_temperature_w_per_m_k": {"100 K": 0.482, "150 K": 0.646, "200 K": 0.759, "250 K": 0.842, "300 K": 0.905, "400 K": 0.993, "500 K": 1.05, "600 K": 1.09}, "notes_on_the_results": {"cautions": ["In this cell, some interpolated modes away from Γ are imaginary, and are left out."]}}, "dielectric_response": {"method": "Perturbation theory in r²SCAN+rVV10 by our DFT code, on a shifted 2×2×2 mesh, with the ions' part from the harmonic modes at Γ. One soft mode can dominate that part in a cell.", "known_error": "These weren't themselves checked against measurements. In 356 oxide cells both constants were a median 2% above those of a method in VASP, whose static constant erred by about 25% against measured oxides. That one was 1.6 to 1.8 times too high for five of nine films with much La or Zr, and only 0.4 to 0.6 of the four highest measured constants, those of Nb₂O₅, SrTa₂O₆, LaLuO₃ and a bismuth borate.", "electronic_dielectric_constant": 2.2, "static_dielectric_constant": 4.18, "mean_born_charges_e": {"Al": 2.75, "O": -1.57, "P": 3.45, "Si": 3.33}}, "run_times": ["r²SCAN+rVV10 relaxation, perturbation theory with a field and Allen–Feldman sums in our DFT code (102 atoms): 506 s on 16 vCPUs (AMD EPYC)."]}